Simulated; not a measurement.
{"formula": "Ag2CdSiSe4", "space_group": "I-42m", "property": "electronic permittivity and Born charges", "method": {"name": "HSE06 perturbation theory, with the ions held, on the structure from r²SCAN+rVV10", "program": "dft", "known_error": "In our tests of HSE06 on 19 crystals without moments, the electronic permittivity was typically 2% from the measured one, and at worst 35% too low."}, "notes": ["Those differ slightly, which adds to the error of any difference between the runs, and can by itself fail a check.", "The indices and the reflectance, at normal incidence, hold well below the gap and above the vibrations, and the polarisability is by Clausius and Mossotti's relation. A single permittivity is a mean over directions, and the single index and the reflectance follow from the mean electronic permittivity. The principal indices are listed lowest first, and the birefringence is their spread.", "Tensors have x along a and y in the plane of a and b, and a Born tensor is that of the atom at its site's listed position, with a row for each direction of the field.", "The structure's stability wasn't tested in HSE06.", "The remaining notes are on the crystal's structure and ground state.", "Another structure of this formula, one from our own calculations in space group I-4, lies 12 meV per atom below the crystal.", "r²SCAN+rVV10 puts Cu's and Ag's filled d levels too high, so such a compound's gap is typically 0.6 to 1.1 eV too narrow, and can close."], "caution": "Some of these results are doubtful; see the notes after them.", "values": {"electronic_permittivity": 6.56, "refractive_index": 2.56, "principal_refractive_indices": [2.557, 2.557, 2.572], "birefringence": 0.016, "reflectance_below_the_gap": 0.192, "electronic_polarisability_Å3_per_formula_unit": 31.4, "electronic_permittivity_tensor": [[6.54, 0, 0], [0, 6.54, 0], [0, 0, 6.62]], "born_charges_e": [{"site": "Ag", "mean": 1.17, "tensor": [[1.09, -0.05, 0], [0.05, 1.09, 0], [0, 0, 1.34]]}, {"site": "Cd", "mean": 2.36, "tensor": [[2.76, 0, 0], [0, 2.76, 0], [0, 0, 1.56]]}, {"site": "Si", "mean": 2.67, "tensor": [[2.73, 0, 0], [0, 2.73, 0], [0, 0, 2.55]]}, {"site": "Se", "mean": -1.84, "tensor": [[-1.92, -0.71, 0.36], [-0.71, -1.92, 0.36], [0.29, 0.29, -1.7]]}]}, "structure": {"cell": {"a": 5.805, "c": 12.01}, "sites": [["Ag", "4d", 0, 0.5, 0.25], ["Cd", "2a", 0, 0, 0], ["Si", "2b", 0, 0, 0.5], ["Se", "8i", 0.2217, 0.2217, 0.3846]], "relaxed_in": "r²SCAN+rVV10", "starting_structure": "a calculated one, made by putting other elements into a structure from the Materials Project or the Crystallography Open Database and relaxing it with the learned potential PET-OMat"}, "ground_state": {"method": "r²SCAN+rVV10", "program": "dft", "energy_above_hull_meV_per_atom": 30, "magnetic_order": "none"}, "notes_on_the_results": {"notes": ["The field's k-mesh was a little too coarse. So HSE06's response is corrected by two thirds of the change that r²SCAN shows from that mesh to a converged one, since HSE06's electronic permittivity changed by about that share in our tests. Uncorrected, the mean electronic permittivity is 6.46.", "Where the gap without exact exchange is narrow or closed, as it is here, HSE06's electronic permittivity can be far off."]}, "run_times": {"this_property": ["HSE06 single point (8 atoms, 36 k-points): 21 s on 16 vCPUs (AMD EPYC).", "HSE06 DFPT permittivity and Born charges with their ground state (8 atoms, 36 k-points): 12 min on 16 vCPUs (AMD EPYC).", "HSE06 DFPT permittivity and Born charges with their ground state (8 atoms, 147 k-points): 26 min on 32 vCPUs (AMD EPYC).", "r²SCAN DFPT permittivity and Born charges with their ground state (8 atoms, 36 k-points): 2.1 min on 4 vCPUs (AMD EPYC).", "r²SCAN DFPT permittivity and Born charges with their ground state (8 atoms, 147 k-points): 2.6 min on 16 vCPUs (AMD EPYC).", "r²SCAN DFPT permittivity and Born charges with their ground state (8 atoms, 147 k-points, 8×8×8 k-mesh for the density and further k-points of its own for the field's response): 89 s on 16 vCPUs (AMD EPYC).", "Together these used 18 vCPU-hours."]}}